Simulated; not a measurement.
{"formula": "Rb2CeU2Se6", "space_group": "C2/m", "property": "effective masses", "method": {"name": "r²SCAN+rVV10 without spin–orbit coupling or phonons, as the bare bands' conductivity masses, averaged over each edge's carriers at 300 K", "program": "The DFT code and BoltzTraP2 26.3.1", "known_error": "We have no test on magnets or on bands as narrow as its holes', whose masses depend strongly on the functional, and whose real carriers often hop as small polarons."}, "notes": ["A carrier's mass is the harmonic mean over directions.", "The distance to the next band is the least at one k-point, among the states within 0.1 eV of the edge.", "A density-of-states mass is that of one band with both spins which would hold as many carriers.", "The moments are held in their order, which a real crystal may have lost at 300 K. Another order, even of nearly the same energy, can halve or double a heavy mass.", "Values are capped at 50 mₑ. A heavier mass is only rough, and the interpolation's noise can make it far too light.", "In reality an actinide's 5f bands are much changed by spin–orbit coupling and by correlation, which are left out, so the figures for any edge that is made of them are only a rough guide.", "Coordinates of k are in the reciprocal axes of the conventional cell.", "The remaining notes are on the crystal's structure and ground state.", "r²SCAN leaves the 4f electron of trivalent Ce at the Fermi level, which can make an insulator a metal. A partly filled 4f shell has several states in r²SCAN, and a calculation can end in one that is up to 0.1 eV per atom above the lowest.", "A partly filled 5f shell has several states in r²SCAN, and a calculation can end in one that is up to 0.1 eV per atom above the lowest, with another gap and another ranking of the magnetic orders.", "The ground state's moments on uranium are the spins alone, without the orbital moments that spin–orbit coupling brings. The real moments on uranium, and their order, may be quite different, or they may vanish.", "r²SCAN puts the filled 5f levels of uranium too high and the empty ones too low, so the real gap may be much wider than r²SCAN's.", "r²SCAN+rVV10 can choose the wrong magnetic order, or give one to a crystal that really has none."], "caution": "Some of these results are doubtful; see the notes after them.", "structure": {"cell": {"a": 7.432, "b": 12.823, "c": 8.357, "beta": 106.97}, "sites": [["Rb", "4g", 0, 0.1646, 0], ["Ce", "2c", 0, 0, 0.5], ["U", "4h", 0, 0.3339, 0.5], ["Se", "4i", 0.2782, 0, 0.3044], ["Se", "8j", 0.2325, 0.1721, 0.6964]], "relaxed_in": "r²SCAN+rVV10", "starting_structure": "a calculated one from the Alexandria database"}, "values": {"electron_mass_mₑ": 1.7, "electron_masses_by_direction_mₑ": {"along b": 0.81, "along a": 1.8, "normal to the ab plane": "over 50"}, "electron_density_of_states_mass_mₑ": 2.6, "effective_density_of_conduction_states_at_300_K_per_cm3": 1e+20, "conduction_bottom_at": "zone-boundary point k = (0.5, 0.5, 0)", "distance_to_the_next_conduction_band_of_its_spin_eV": 0.63, "distance_to_the_conduction_bottom_of_the_other_spin_eV": 1.08, "hole_mass_mₑ": 5.4, "hole_masses_by_direction_mₑ": {"along b": 2.4, "along a": 7.1, "normal to the ab plane": "over 50"}, "hole_density_of_states_mass_mₑ": 6.1, "effective_density_of_valence_states_at_300_K_per_cm3": 3.8e+20, "valence_top_at": "near k = (0.19, 1, 0.2)", "distance_to_the_next_valence_band_of_its_spin_eV": 0.03, "distance_to_the_valence_top_of_the_other_spin_eV": 1.82}, "ground_state": {"method": "r²SCAN+rVV10", "program": "dft", "energy_above_hull_meV_per_atom": 11, "magnetic_order": "ferromagnetic", "kind_of_order_is_decided_in_this_method": false}, "notes_on_the_results": {"notes": ["Electrons, whose edge lies at the zone-boundary point k = (0.5, 0.5, 0): 0.81 mₑ along b, 1.81 along a and 61 normal to the ab plane, with a harmonic mean of 1.67. Their density-of-states mass, that of one band with both spins which would hold as many carriers as all their valleys do, is 2.56 mₑ. At the edge's own wavevector, the next band of its spin lies 0.74 eV higher. Among the states within 0.1 eV of the edge, that vertical distance falls to about 0.63 eV. The other spin's edge lies about 1.08 eV higher.", "Holes, whose edge lies at a point near k = (0.19, 1, 0.2): 2.42 mₑ along b, 7.07 along a and 210 normal to the ab plane, with a harmonic mean of 5.35. Their density-of-states mass, that of one band with both spins which would hold as many carriers as all their valleys do, is 6.13 mₑ. At the edge's own wavevector, the next band of its spin lies 0.14 eV lower. Among the states within 0.1 eV of the edge, that vertical distance falls to about 0.03 eV. The other spin's edge lies about 1.82 eV lower.", "HSE06 puts the valence top at zone-boundary point k = (0, 1, 0), so the holes' masses may differ from these.", "The gap of these bands, 0.11 eV, is well under HSE06's, 0.82, so their edges may be other states than the real ones, or have other shapes.", "The conduction band may be cerium's 4f, which r²SCAN misplaces.", "The remaining notes are on the crystal's structure and ground state.", "The magnetic order is undecided, since an order that lay near or below parallel spins in rougher runs has no final run on this structure."]}, "run_times": {"this_property": ["r²SCAN+rVV10 single point with band energies, 6 runs (11 atoms, 100 k-points, spin-polarised): from 69 s (bands at 302 k-points) to 3.1 min (bands at 271 k-points) on 16 vCPUs, summing to 11 min.", "BoltzTraP2, band interpolation and Boltzmann transport (11 atoms, 7 bands, 619 irreducible k-points): 8 s on 4 vCPUs (Intel Xeon).", "Together these used 2.9 vCPU-hours."]}}